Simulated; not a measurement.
{"step": "Si2H6* → 2 SiH3*", "covered_by": "CO*, 4 in the cell, or 3.4 a nm²", "face": "CoSi(100)", "about": "Part of a network of reactions for the thermal atomic layer deposition of CoSi on itself. The slab was cut from the crystal at rev-vdW-DF2's lattice (a = 4.419 Å), and is 7.5 Å thick, with its lowest 50% of atoms held and Co and Si outermost. In rev-vdW-DF2 it had the lowest surface energy, by only 1 to 3%, of 29 endings of 6 low-index faces that aren't polar, each in its smallest cell, at chemical potentials midway between those of the film's equilibria with its two neighbouring solids. In rev-vdW-DF2's tests of this slab with Cl, CO and an adatom, a finer k-mesh than the energies' moved an energy of adsorption by up to 0.008 eV (0.5%), a wider cell (where the site was the same) by 0.005 eV (0.3%), and more held layers by 0.01 eV (0.7%), where the percentages are of those energies' mean size. The clean slab has no moment in rev-vdW-DF2, but r²SCAN+rVV10 has a magnetic state that is 20 meV an atom lower, which isn't used.", "method": "Plane-wave PAW DFT in our DFT code. rev-vdW-DF2 made the structures and vibrations, from starts that learned potentials proposed, and r²SCAN+rVV10, optB88-vdW and RPBE are single points on those structures. optB88-vdW is close kin to rev-vdW-DF2, so their agreement shows little. RPBE has no dispersion, so it binds large fragments too weakly, to the slab and to each other. A star marks what is adsorbed. Energies are electronic, with no zero-point energy unless they say so. PET-MAD ran with D3 dispersion. The slab is Co48Si48, with its lowest 48 atoms held, in a cell of 1.17 nm² by 25 Å, with a dipole correction. Its k-mesh is 2×2 shifted for structures and 3×3 for energies, which are extrapolated from a Gaussian smearing of 0.2 eV. Each energy had a search for lower electronic states. rev-vdW-DF2's also tested for a magnet, and the other methods have spin only where it found one. In a bond or a structure the slab's atoms are marked (s) and the layer's (l), and z is from the slab's highest atom under the layer alone. Atoms count as bonded within 1.22 times the sum of their covalent radii plus 0.1 Å, and hollows of different stacking aren't told apart. Wavenumbers are with the slab held still, so by the reduced mass the stretch of a bond to one of its atoms is too low, by up to about half where that atom is much the lighter. The layer is held still too, so the stretch of a heavy atom's bond to one of its light atoms can be several times too low. The layer's copies are spectators, and whatever the equation names is added to them. Every structure has that same count, which stay whole on the slab but are arranged anew, and its energy is taken against the layer alone, as its own search arranged it, which needn't be the lowest way. What is added can squeeze the spectators into the rest of a small cell, which can cost more than on a wide face at this coverage. Only a metal atom that is added, bare or in a complex, may bond to spectators, and not if one of its ligands is their like. Any other bond to one counts as another species, and so as another step. Whether such a layer would form, or last at a process's temperature, isn't tested here. Each reactant and product is at its lowest found, in a cell of its own with the whole layer. But Si2H6* was sought by landing the free molecule, so a lower form may lie behind a barrier. A path may pass through such a form, and the values still count from the given one.", "the_layer_alone_in_rev-vdW-DF2": {"copies_by_their_bonds": {"C to 1 Co": 4}}, "search": "The learned potential PET-MAD began 18 scans and 40 guesses with the bonds half made, tried tops in 64 further arrangements of the spectators, and refined the lowest. DFT tried 3 of its lowest paths, and a lower one may exist. Moves between sites, of the spectators too, are taken to be faster than the step.", "known_errors": ["Against 15 barriers of small molecules on Ru, Rh, Ir and NiAl, derived from measurements (three are those of functionals that match molecular beams, one of them RPBE), the mean absolute error was 0.41 eV (46% of the mean size) in rev-vdW-DF2, 0.50 (55%) in r²SCAN+rVV10, 0.35 (39%) in optB88-vdW and 0.16 (18%) in RPBE. On average rev-vdW-DF2 put the 7 from the gas 0.56 eV (77%) too low, the 5 splittings on the surface 0.29 eV (31%) too low and the 3 recombinations 0.28 eV (22%) too high. In rev-vdW-DF2, 29 differences between them of over 0.2 eV (0.87 on average) were 58% off, and 86% had the right sign. So rev-vdW-DF2 missed our pass mark (0.2 eV and 25%, with differences under 50% off and 85% right in sign). RPBE met it. Trends between faces are barely tested. No measured case had a halogen, a precursor or a large ligand, or was on Mo or a silicide.", "That check is of clean faces. Among spectators only two values were checked, water's binding among O on Ru and CO's barrier to burning among O on Rh (with 0.44 of a layer, against the measured 0.5), and the mean absolute error was 0.18 eV (20% of the mean size) in rev-vdW-DF2, 0.33 (37%) in r²SCAN+rVV10, 0.18 (21%) in optB88-vdW and 0.27 (30%) in RPBE. These are too few for a pass.", "A lower arrangement may exist. A fragment that is no step's reactant has seldom had such a start.", "Of 161 random states and tops on covered faces, a search twice as long from another seed found one lower by over 0.1 eV for 29 (18%), by 1.12 eV at most, and only a higher one for 25. It found one for 1 of the 2 that had none.", "In 14 random cases with no spin in the narrower cells, VASP's r²SCAN+rVV10 gave the saddles' heights over their two ends within 0.008 eV of this program's on average (1.0% of their mean size), and 0.04 eV at worst."], "outcome": "The top is a saddle that was converged on DFT's forces, with a negative curvature along its mode. DFT relaxations from its two sides gave the structures before and after it. Those could stop at 0.05 eV/Å, so either may be a shelf and no true minimum.", "top_above_the_reactants_eV": {"covered": {"rev-vdW-DF2": 0.53, "r²SCAN+rVV10": 0.51, "optB88-vdW": 0.53, "RPBE": 0.62, "range": "0.11 eV, 20% of their mean size (0.02 eV without RPBE)"}}, "top_above_the_free_molecule_eV": {"covered": {"rev-vdW-DF2": -1.78, "r²SCAN+rVV10": -2.09, "optB88-vdW": -1.63, "RPBE": -0.65, "range": "1.44 eV, 94% of their mean size (0.46 eV without RPBE)", "signs": "agree"}, "clean": {"rev-vdW-DF2": -1.74, "r²SCAN+rVV10": -2.06, "optB88-vdW": -1.56, "RPBE": -0.72}}, "top_above_the_products_eV": {"covered": {"rev-vdW-DF2": 0.95, "r²SCAN+rVV10": 1.14, "optB88-vdW": 0.79, "RPBE": 0.88, "range": "0.35 eV, 37% of their mean size (0.35 eV without RPBE)"}, "clean": {"rev-vdW-DF2": 0.78, "r²SCAN+rVV10": 0.96, "optB88-vdW": 0.62, "RPBE": 0.71}}, "reaction_energy_eV": {"covered": {"rev-vdW-DF2": -0.43, "r²SCAN+rVV10": -0.63, "optB88-vdW": -0.26, "RPBE": -0.26, "range": "0.37 eV, 94% of their mean size (0.37 eV without RPBE)", "signs": "agree"}}, "rise_of_the_top_from_the_clean_face_eV": {"rev-vdW-DF2": -0.04, "r²SCAN+rVV10": -0.03, "optB88-vdW": -0.07, "RPBE": 0.07, "range": "0.14 eV, of values near zero (0.04 eV without RPBE)", "signs": "differ, but only by RPBE's"}, "entrance": "PET-MAD pressed the molecule through the layer onto the slab and lifted it off in several ways, and DFT relaxed only the highest point of the lowest one or two, with the height of its centre held and springs that keep its bonds from stretching far, which can raise it. A point whose layer then moved by over 0.8 Å is passed over, so the easiest way in may be lower. It lay 4.6 Å from the slab, and at -0.12 eV against the free molecule in rev-vdW-DF2. So no clear barrier over the gas was seen, but the potential may hide one further in.", "rates": {"about": "By transition-state theory, at kT/h over the highest in free energy of the top and the two sides, with no tunnelling, diffusion or count of equivalent paths. Where two fragments meet, a constant is per site, and is to be multiplied by both coverages. The adsorbate's atoms vibrate harmonically on a rigid slab, with imaginary modes and those under 50 cm⁻¹ raised to that, which understates the entropy of what is loosely bound. They leave out the layer's own vibrations and the entropy of its arrangements.", "°C": [200, 300, 400], "forward": {"rev-vdW-DF2_zero_point_change_to_the_top_eV": 0.01, "rev-vdW-DF2_prefactor_over_the_top_at_300_°C_per_s": "1.2e+12", "log10_rate_constant_per_s": {"rev-vdW-DF2": [6.3, 7.3, 8.0], "r²SCAN+rVV10": [6.5, 7.4, 8.1], "optB88-vdW": [6.2, 7.3, 8.0], "RPBE": [5.4, 6.5, 7.3], "range": [1.1, 0.9, 0.8], "range_without_RPBE": [0.3, 0.1, 0.1]}}, "backward": {"rev-vdW-DF2_zero_point_change_to_the_top_eV": 0.0, "rev-vdW-DF2_prefactor_over_the_top_at_300_°C_per_s": "8.3e+12", "log10_rate_constant_per_s": {"rev-vdW-DF2": [2.8, 4.6, 5.8], "r²SCAN+rVV10": [0.8, 2.9, 4.4], "optB88-vdW": [4.5, 6.0, 7.0], "RPBE": [3.5, 5.2, 6.4], "range": [3.7, 3.1, 2.6], "range_without_RPBE": [3.7, 3.1, 2.6]}}, "from_the_gas": {"about": "Of an ideal gas that is trapped at every collision, and then either leaves or takes this step, on 15 sites a nm². It assumes a free way to where the path begins, which may be a ready hole in the layer, so the real chance may be orders of magnitude lower.", "collisions_per_site_and_s_at_10_Pa": [10000.0, 9300.0, 8600.0], "log10_chance_per_collision_if_the_way_in_is_free": {"rev-vdW-DF2": [0.0, 0.0, 0.0], "r²SCAN+rVV10": [0.0, 0.0, 0.0], "optB88-vdW": [0.0, 0.0, 0.0], "RPBE": [0.0, -0.1, -0.5], "range": [0.0, 0.1, 0.5], "range_without_RPBE": [0.0, 0.0, 0.0]}}}, "in_rev-vdW-DF2": {"apart": {"Si2H6*": "Si to 1 Co (×2); H to 1 Co (×2)", "SiH3*": "Si to 2 Co and 2 Si; H to 1 Co"}, "along_the_path": {"before": {"eV_against_the_top_on_the_structures_mesh": -0.52, "parting_Si1–Si5_Å": 2.68, "bonded": "Si to 1 Co and 1 Si (×2); H to 1 Co (×2)"}, "top": {"eV_against_the_top_on_the_structures_mesh": 0.0, "parting_Si1–Si5_Å": 3.43, "bonded": "Si to 1 Co and 1 Si (×2); H to 1 Co (×2)"}, "after": {"eV_against_the_top_on_the_structures_mesh": -0.11, "parting_Si1–Si5_Å": 3.7, "bonded": "Si to 1 Co and 2 Si; H to 1 Co (×2); Si to 1 Co and 1 Si"}}, "at_the_top": {"bonds_to_the_slab_Å": {"Si1–Co(s)": [2.16], "Si1–Si(s)": [2.83], "H2–Co(s)": [1.64], "Si5–Co(s)": [2.3], "Si5–Si(s)": [2.33], "H6–Co(s)": [1.57]}, "own_bonds_Å": {"Si1–H2": 1.66, "Si1–H3": 1.49, "Si1–H4": 1.5, "Si5–H6": 1.69, "Si5–H7": 1.49, "Si5–H8": 1.5}, "bader_charge_e": 0.3, "bader_charges_e": {"Si1": 1.96, "H2": -0.46, "H3": -0.64, "H4": -0.63, "Si5": 1.8, "H6": -0.47, "H7": -0.63, "H8": -0.63}, "work_function_eV": {"the_layer_alone": 5.53, "with_it": 5.22}, "wavenumbers_cm-1": "151i 106 109 213 277 311 337 376 472 524 555 598 614 664 900 972 1079 1197 1561 1652 2098 2128 2154 2166", "to_the_nearest_spectators_Å": ["H7–O(l) 2.85", "Si1–C(l) 3.56", "H6–C(l) 3.99"], "structure_Å": "Si1 0.00 0.00 1.96; H2 0.87 1.35 1.54; H3 0.75 -0.57 3.11; H4 -1.40 0.20 2.45; Si5 2.75 -2.05 1.92; H6 4.31 -2.47 1.46; H7 2.26 -3.17 2.77; H8 3.13 -0.88 2.76; Si(s) 1.53 -1.40 0.04; Co(s) 0.56 0.79 0.03; Co(s) 3.85 -2.52 -0.04; O(l) 0.72 -5.57 2.91; C(l) -2.52 -2.51 1.78; C(l) 7.00 -5.40 1.74"}}, "doubts": ["Some of these results are doubtful; see the notes after them."], "notes_on_the_results": {"doubts": ["On PET-MAD 18 of 56 starts of Si2H6* broke up, so it may split where it reaches the slab, as most of those starts put it in a ready hole in the layer. Its state is only the lowest that stayed whole."]}, "run_times": ["a search for a fragment's layers with the learned potential PET-MAD (132 atoms): 5,881 s on 16 vCPUs (AMD EPYC).", "anneals by molecular dynamics, and relaxations with a learned potential, and not DFT (104 atoms): 109 s on one shared H100.", "relaxations with a learned potential, and not DFT (104 atoms): 1 s on one shared H100.", "rev-vdW-DF2 relaxation of a slab in our DFT code, 4 runs (104 atoms): 105 to 282 s each on 16 vCPUs (AMD EPYC).", "rev-vdW-DF2 single point on a slab in our DFT code, with a search for lower electronic states, 3 runs (104 to 112 atoms): 33 to 728 s each on 16 vCPUs (AMD EPYC).", "a search for a fragment's poses with the learned potential PET-MAD (104 atoms): 581 s on 16 vCPUs (AMD EPYC).", "a search for a step's saddles with the learned potential PET-MAD, 2 runs (104 to 112 atoms): 1,482 to 1,998 s each on 16 vCPUs (AMD EPYC, Intel Xeon).", "a search for a fragment's poses among spectators with the learned potential PET-MAD (112 atoms): 937 s on 16 vCPUs (AMD EPYC).", "rev-vdW-DF2 search for a saddle and its ends in our DFT code, with the learned potential PET-MAD choosing the steps (112 atoms): 838 s on 16 vCPUs (Intel Xeon).", "r²SCAN+rVV10 single point on a slab in our DFT code, with a search for lower electronic states, 2 runs (104 to 112 atoms): 232 to 559 s each on 16 vCPUs (AMD EPYC, Intel Xeon).", "optB88-vdW single point on a slab in our DFT code, with a search for lower electronic states, 2 runs (104 to 112 atoms): 53 to 113 s each on 16 vCPUs (AMD EPYC).", "RPBE single point on a slab in our DFT code, with a search for lower electronic states, 2 runs (104 to 112 atoms): 46 to 71 s each on 16 vCPUs (AMD EPYC).", "rev-vdW-DF2 force constants of an adsorbate by finite differences in our DFT code, 2 runs (112 atoms): 341 to 602 s each on 16 vCPUs (AMD EPYC)."]}